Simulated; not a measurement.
{"formula": "LiTlRuBr6", "space_group": "P312", "property": "refractive index and optical absorption", "method": {"name": "r²SCAN+rVV10 by independent particles, moved to HSE06's gap, without excitons, local fields, phonons or spin–orbit coupling", "program": "dft", "known_error": "We have no test on magnets, and in our tests on 54 other crystals with direct gaps over 1.2 eV, it missed the refractive index measured below the gap by 3% on average."}, "notes": ["Spin–orbit coupling, which is left out, may change the gap and this spectrum.", "The onsets share the error of HSE06's gap. In our one test on a magnet of a 4d or 5d metal HSE06's gap was about 2 eV wider than the measured one, and in 44 magnetic insulators of 3d metals it missed by 0.7 eV on average.", "The remaining notes are on the crystal's structure and ground state.", "Without a U, the gap in r²SCAN+rVV10 of a compound with moments on an open d shell can be several times too narrow.", "The magnetic orders were compared without spin–orbit coupling, which is strong on Ru, and can change which is lowest.", "r²SCAN+rVV10 can choose the wrong magnetic order, or give one to a crystal that really has none."], "caution": "Some of these results are doubtful; see the notes after them.", "values": {"refractive_index_at_long_wavelengths": 2.68, "electronic_permittivity": 7.16, "refractive_index_at_589_nm": 2.67, "refractive_index_at_589_nm_by_polarisation": {"across c": 2.65, "along c": 2.71}, "birefringence_at_long_wavelengths": 0.006, "birefringence_at_589_nm": 0.064, "abbe_number": null, "onset_of_direct_absorption_at_1_per_μm_eV": 1.05, "onset_above_band_gap_eV": 0.0, "onset_of_direct_absorption_at_10_per_μm_eV": 1.1, "direct_absorption_at_589_nm_per_μm": 15, "efficiency_of_an_ideal_solar_cell_0.5_μm_thick_by_direct_absorption_percent": 31.8}, "structure": {"cell": {"a": 6.729, "c": 6.768}, "sites": [["Li", "1a", 0, 0, 0], ["Tl", "1d", "1/3", "2/3", 0.5], ["Ru", "1e", "2/3", "1/3", 0], ["Br", "6l", 0.3522, 0.0501, 0.7841]], "relaxed_in": "r²SCAN+rVV10", "starting_structure": "a calculated one from the Alexandria database"}, "ground_state": {"method": "r²SCAN+rVV10", "program": "dft", "energy_above_hull_meV_per_atom": 55, "magnetic_order": "antiferromagnetic"}, "notes_on_the_results": {"notes": ["Every transition is moved up by 0.60 eV, which makes the least direct gap 1.05 eV, as in HSE06. That is also its band gap.", "The transition across r²SCAN+rVV10's least direct gap is weak: its Kane energy 2|p|²/m is 0.02 eV, as a mean over polarisations (0.02 across c and 0.00 along c). No transition at that point up to 3.0 eV higher has a mean Kane energy of 1 eV. But absorption is strong just above that gap, so the transition across the least direct gap doesn't describe the edge.", "Some polarisation reaches 1 per μm at 1.05 eV, and at 1.18 eV all of them do, a spread of 0.13 eV. By axis, it is first reached at 1.05 eV across c and 1.18 eV along c.", "Up to 8 eV, the mean ε₂, smoothed by 0.1 eV, has 5 peaks, of which the lowest in energy and the most prominent are 8.1 at 1.5 eV, 3.7 at 2.2 eV, 4.0 at 4.0 eV and 5.5 at 5.8 eV.", "Light of 589 nm lies above the direct gap, so the index there is the real part of a complex one, which we haven't tested and which can change fast with the wavelength. The mean index rises by 0.1686 from 656 to 486 nm, for an Abbe number of 9.8, which doesn't count, since the crystal absorbs at or near those wavelengths.", "Sunlight (AM1.5G) offers 45.7 mA/cm² above the band gap of 1.05 eV, of which a film 500 nm thick on a mirror, with no reflection at its front, absorbs 45.5. With only the radiative loss of a perfect absorber with that gap, a film's efficiency would be 31.8%. That is as uncertain as the absorption near the edge.", "The shift exceeds the gap that it corrects, so the strength of the absorption near the edge is uncertain. Where that absorption is strong, the index is uncertain too, even at long wavelengths. In a magnet one shift for all transitions is crude, and those within an ion's own shell, which colour many such crystals, are missing. With Tl, spin–orbit coupling could lower the edge by anything from almost nothing to about 1.2 eV, and no value from this spectrum is corrected for that. If p, d or f levels of Tl form a band edge, spin–orbit coupling mixes them, which can brighten a weak or forbidden transition, though not one that parity forbids, and can shrink the spread between polarisations."]}, "run_times": {"this_property": ["HSE06 single point with band energies (18 atoms, 18 k-points, bands at 4 k-points, spin-polarised): 1.8 min on 16 vCPUs (Intel Xeon).", "r²SCAN+rVV10 single point with independent-particle optics (18 atoms, 75 k-points, 178 bands, k·p interpolation between the k-points, spin-polarised): 67 s on 16 vCPUs (Intel Xeon).", "r²SCAN+rVV10 single point with independent-particle optics (18 atoms, 75 k-points, 1 k-point for the optics, 34 empty bands, spin-polarised): 44 s on 16 vCPUs (Intel Xeon).", "Together these used 58 vCPU-minutes."]}}